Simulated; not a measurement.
{"formula": "CuSeO4", "space_group": "P-1", "property": "band gap", "method": {"name": "HSE06, without phonons or spin–orbit coupling", "program": "dft", "known_error": "In our tests on nine magnetic oxides of copper, HSE06's gap was always wider than the measured one, by 1.4 eV on average."}, "notes": ["Whether the gap is direct is judged in the zone of the magnetic cell, which is twice as large as the crystal's primitive cell and folds its bands.", "Excitations within a partly filled d shell can absorb light far below this gap.", "The remaining notes are on the crystal's structure and ground state.", "r²SCAN binds monovalent Cu in oxides too weakly against divalent Cu and the metal, by about 0.1 eV for each Cu atom in our test against measurement. So it makes Cu₂O unstable against CuO and Cu, though the real one is stable.", "r²SCAN can choose the wrong magnetic order, or give one to a crystal that really has none."], "caution": "The crystal's structure or ground state is in some doubt; see the notes after the results.", "values": {"band_gap_eV": 4.07, "gap_type": "indirect", "least_direct_gap_eV": 4.13, "sizes_of_the_largest_moments_within_atomic_spheres_μB": {"Cu": 0.77}}, "measured": ["Measured on CuO4Se (Pnma): ordered moment 0.9 μB (for Cu, give or take 0.1, at 7.2 K, by neutron diffraction, on a powder)."], "structure": {"cell": {"a": 4.811, "b": 5.054, "c": 7.411, "alpha": 70.84, "beta": 85.52, "gamma": 76.93}, "sites": [["Cu", "1a", 0, 0, 0], ["Cu", "1f", 0.5, 0, 0.5], ["Se", "2i", 0.0779, 0.6103, 0.7302], ["O", "2i", 0.1706, 0.2562, 0.7852], ["O", "2i", 0.1859, 0.6977, 0.9051], ["O", "2i", 0.2422, 0.7456, 0.5282], ["O", "2i", 0.2711, 0.2866, 0.295]], "relaxed_in": "r²SCAN", "starting_structure": "a calculated one from the Alexandria database"}, "ground_state": {"method": "r²SCAN", "program": "dft", "energy_above_hull_meV_per_atom": 21, "band_gap_eV": 1.72, "magnetic_order": "antiferromagnetic"}, "notes_on_the_results": {"notes": ["The remaining notes are on the crystal's structure and ground state.", "The crystal lies 21 meV per atom above another structure of this formula, one from the Materials Project in space group Pnma."]}, "run_times": {"this_property": ["HSE06 single point with band energies (24 atoms, 30 k-points, bands at 7 k-points, spin-polarised): 73 s on 16 vCPUs (AMD EPYC)."]}}